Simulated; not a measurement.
{"formula": "Cu2MnGaSe4", "space_group": "I-42m", "property": "lattice thermal conductivity", "of": {"temperature_K": 300}, "method": {"name": "the phonons' Boltzmann equation with three-phonon, four-phonon and isotope scattering but none by electrons or spins, and wave-like tunnelling between branches, on forces from r²SCAN", "program": "The DFT code, phono3py 4.13 and FourPhonon 1.3, with our own scripts for the force constants", "known_error": "In our test on six metals, against the lattice's part in published calculations that have the electrons' scattering, three came within 15% and three were about 2 to 4 times too high, and four carbides and nitrides that we checked for their high values were 4 to 9 times too high."}, "notes": ["The crystal is taken as perfectly ordered, and any mixing of its elements on one kind of site, as in a solid solution, would usually lower the conductivity, and greatly if their masses differ widely.", "The conductivity is a mean over directions, for the perfect lattice as it is at 0 K, whether or not that survives to this temperature.", "The force constants were fitted to the forces in 140 randomly displaced supercells, without the long-range forces of Born charges, which need a gap.", "The forces are those of the ferromagnetic state that was calculated, at 0 K. Heat that the spins carry is left out, and so is their scattering of phonons. That scattering would lower the lattice's part, above all where the spins are disordered.", "In r²SCAN the crystal has no gap, or one of under 0.1 eV. Heat that electrons carry, which is most of a good metal's, is left out, and so is their scattering of phonons. In our test, InAs, InSb and black phosphorus, whose calculated gaps are under 0.1 eV, came within 13% of their measured conductivities. Cu, TiC and θ-TaN came within 15% of the lattice's part in published calculations that have that scattering, but W was 4 times as high. Al was about 2 to 3.5 times as high as published even without it. TiN, HfN, TaC and NbC, which were checked for their high values, were 4 to 9 times as high as published lattice parts.", "The strongest bonds set the cubic forces' share, which says little of a loosely held atom.", "The carriers' medians are weighted by the heat that each mode carries, and that of the free path needn't be the product of the other two. These medians follow whichever modes still carry the heat, so more scattering can raise them.", "Branches are counted from the lowest at each wavevector.", "The phonons' mesh has 1,210 wavevectors, and a listed mode's share of the heat is that of all its equivalent wavevectors together. The modes nearest Γ also stand for the longer waves that the mesh misses, so their shares, and those of the lowest frequencies, depend on the mesh. The four-phonon rates are sampled at random, so the lifetime and share of a mode that is scattered mostly that way can be far off.", "Tunnelling between branches is in the conductivity, and is left out of the shares of the heat and of the medians.", "The heat capacity and the diffusivity too are the vibrations' alone.", "The supercells' electrons are smeared by 0.2 eV, which weakens any anomaly that comes from the Fermi surface.", "Wavevectors q are in the reciprocal axes of the conventional cell.", "The remaining notes are on the crystal's structure and ground state.", "Without a U, r²SCAN can turn an insulating sulfide or selenide with moments into a metal, as r²SCAN did GaV₄S₈ in our tests, though most such metals had no gap in HSE06 either.", "r²SCAN can give a metal moments that are too large, or that the real one lacks, and can choose the wrong order."], "caution": "Some of these results are doubtful; see the notes after them.", "structure": {"cell": {"a": 5.628, "c": 11.152}, "sites": [["Cu", "4d", 0, 0.5, 0.25], ["Mn", "2a", 0, 0, 0], ["Ga", "2b", 0, 0, 0.5], ["Se", "8i", 0.2445, 0.2445, 0.3703]], "relaxed_in": "r²SCAN", "starting_structure": "a calculated one from the Alexandria database"}, "values": {"conductivity_W_per_m_K": 7.6, "conductivity_by_axis_W_per_m_K": {"a": 7.7, "b": 7.7, "c": 7.3}, "isotopically_pure_conductivity_W_per_m_K": 7.6, "conductivity_in_100_nm_grains_W_per_m_K": 3.6, "conductivity_by_axis_within_one_100_nm_grain_W_per_m_K": {"a": 3.7, "b": 3.7, "c": 3.4}, "frequency_below_which_heat_is_carried_in_100_nm_grains_cm-1": {"50%": 49, "90%": 109}, "percent_of_heat_by_the_lowest_three_branches_in_100_nm_grains": 64, "lattice_thermal_diffusivity_mm2_per_s": 4.2, "isochoric_heat_capacity_MJ_per_m3_K": 1.78, "heat_carriers": {"median_free_path_nm": 120, "median_speed_km_per_s": 2.1, "median_lifetime_ps": 52, "percent_of_heat_capacity_that_carries_half_the_heat": 0.72}, "frequency_below_which_heat_is_carried_cm-1": {"50%": 33, "90%": 82}, "percent_of_heat_by_frequency_cm-1": {"0 to 20": 18, "20 to 40": 42, "40 to 60": 21, "60 to 80": 8, "80 to 100": 4, "100 to 120": 3, "over 120": 4}, "percent_of_heat_by_branch": {"1": 29, "2": 26, "3": 26, "4": 1, "5": 2, "6": 3, "7 to 24": 12}, "modes_that_carry_the_most_heat": [{"branch": 3, "at": "q = (1/11, 0, 0)", "equivalent_wavevectors": 4, "frequency_cm-1": 21, "speed_km_per_s": 3.9, "lifetime_ps": 240, "percent_of_heat": 6.5}, {"branch": 3, "at": "q = (1/11, 0, 1/5)", "equivalent_wavevectors": 8, "frequency_cm-1": 34, "speed_km_per_s": 4.1, "lifetime_ps": 68, "percent_of_heat": 3.9}, {"branch": 3, "at": "q = (0, 0, 1/5)", "equivalent_wavevectors": 2, "frequency_cm-1": 23, "speed_km_per_s": 3.9, "lifetime_ps": 200, "percent_of_heat": 3.2}, {"branch": 2, "at": "q = (1/11, 0, 0)", "equivalent_wavevectors": 4, "frequency_cm-1": 12, "speed_km_per_s": 2.2, "lifetime_ps": 320, "percent_of_heat": 2.9}, {"branch": 2, "at": "q = (1/11, 0, 1/5)", "equivalent_wavevectors": 8, "frequency_cm-1": 18, "speed_km_per_s": 2.2, "lifetime_ps": 160, "percent_of_heat": 2.7}, {"branch": 3, "at": "q = (1/11, 1/11, 0)", "equivalent_wavevectors": 4, "frequency_cm-1": 32, "speed_km_per_s": 4.1, "lifetime_ps": 98, "percent_of_heat": 2.7}, {"branch": 1, "at": "q = (1/11, 0, 0)", "equivalent_wavevectors": 4, "frequency_cm-1": 12, "speed_km_per_s": 2.3, "lifetime_ps": 250, "percent_of_heat": 2.4}, {"branch": 1, "at": "q = (1/11, 0, 1/5)", "equivalent_wavevectors": 8, "frequency_cm-1": 12, "speed_km_per_s": 1.6, "lifetime_ps": 250, "percent_of_heat": 2.1}], "heat_capacity_weighted_anharmonic_linewidth_percent_of_frequency": 1.5, "cubic_forces_at_classical_thermal_displacements_percent_of_harmonic": 24, "four_phonon_percent_of_heat_carrying_phonons_scattering": 16, "tunnelling_percent_of_conductivity": 2}, "ground_state": {"method": "r²SCAN", "program": "dft", "energy_above_hull_meV_per_atom": 12, "magnetic_order": "ferromagnetic"}, "notes_on_the_results": {"notes": ["Its phonons live so long that scattering by electrons, which is left out, may well dominate. So the conductivity may be several times too high, and fall too fast with temperature.", "The conductivity would be 20% higher without four-phonon scattering, and 1% lower in the relaxation-time approximation.", "Our own correction for the longest sound waves, which phono3py's mesh samples poorly, gives 14% of the conductivity.", "The grains' walls are taken to scatter every phonon. The conductivity in grains includes 0.14 W/(m K) of tunnelling, which was calculated again with the walls' scattering added to the modes' widths. The values by axis within one grain include tunnelling.", "By the fitted force constants, the lowest optical mode at Γ is 67 cm⁻¹, moving the atoms mostly perpendicular to c, with 45% of its kinetic energy on Se, 30% on Cu and 20% on Mn; and the lowest mode of the waves that double the cell, at q = (1/2, 0, 1/2), is 47 cm⁻¹, with 50% of its kinetic energy on Se, 30% on Cu and 18% on Ga. A mode can be low because its atoms are heavy, so these shares needn't show which atom is held most loosely.", "A separate calculation of its harmonic spectrum, by frozen waves, found no imaginary mode at its own wavevectors.", "The remaining notes are on the crystal's structure and ground state.", "The Mn ions lie on a symmetry axis and, by a rough count from the net moment, may have their d level partly filled. Uniform strains that split it led to no clearly lower state, but no run started from a Jahn–Teller distortion that alternates from ion to ion. So r²SCAN could have missed a gap that needs such a distortion, or an order of the orbitals or charges."]}, "run_times": {"this_property": ["Drawing of randomly displaced supercells: 1 s on 4 vCPUs (AMD EPYC).", "r²SCAN single point, 144 runs (spin-polarised): from 20 s (24 atoms, 32 k-points) to 3.2 min (32 atoms, 50 k-points) on 16 vCPUs, summing to 2.8 h.", "phono3py and FourPhonon, phonon Boltzmann transport with three-phonon scattering and randomly sampled four-phonon processes, after a fit of force constants to given forces (8 atoms, 1,210 three-phonon q-points): 2.5 min on 16 vCPUs (AMD EPYC).", "Together these used 45 vCPU-hours."]}}